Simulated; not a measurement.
{"formula": "Pb4Zr3TiO12", "space_group": "Pm", "property": "Seebeck coefficient against doping and temperature", "of": {"carriers": "electrons"}, "method": {"name": "Boltzmann equation at a constant relaxation time, on r²SCAN's bands with spin–orbit coupling", "program": "The DFT code and BoltzTraP2 26.3.1", "known_error": "In our only tests with gaps over 1 eV in r²SCAN, on three oxides and TiCoSb, whose gaps reach 2.2 eV, it fell short of all 14 measured coefficients, typically by a third. Our checks add no k-points between the lines that a note describes, so a value can occasionally be off by several times what they show, above all where many bands cross near an edge, as in a supercell."}, "notes": ["Each mass is that of one parabolic band with as many electrons and the same conductivity or Seebeck coefficient.", "The values without an axis are for grains of all orientations side by side. In so low a symmetry the axes are the conductivity's principal ones, which are found anew at each doping and temperature.", "While one sign of carrier conducts, the coefficient depends on how the relaxation time changes with energy, and not on its length. The second set of values has scattering in proportion to the density of states, which in doped crystals missed measurements by more, nearly always falling short, and sometimes had the wrong sign.", "Doping only moves the Fermi level in the static crystal's bands, which is crude at 10²¹ per cm³. Phonon drag and polarons are left out, and whether the crystal can be so doped or so heated isn't calculated.", "The remaining notes are on the crystal's structure and ground state.", "In a wide-gap oxide of Ti, V, Nb, Ta, Mo or W, the gap in r²SCAN is typically 0 to 15% below the measured edge of absorption, by our tests.", "With spin–orbit coupling a gap in r²SCAN is usually too narrow, so it needn't be nearer the real one than the gap without."], "values": {"net_doping_per_cm3": [1e+18, 1e+19, 1e+20, 1e+21], "seebeck_coefficient_microvolt_per_K": {"300 K": [-420, -237, -139, -79], "600 K": [-625, -430, -259, -123], "900 K": [-714, -516, -325, -152]}, "seebeck_coefficient_with_scattering_by_density_of_states_microvolt_per_K": {"300 K": [-341, -149, 10, -24], "600 K": [-474, -277, -95, -19], "900 K": [-563, -365, -175, -44]}, "seebeck_coefficient_by_axis_microvolt_per_K": {"best conducting": {"300 K": [-399, -211, -195, -81], "600 K": [-670, -475, -292, -121], "900 K": [-728, -530, -335, -144]}, "second": {"300 K": [-460, -284, -83, -79], "600 K": [-570, -376, -207, -132], "900 K": [-683, -486, -300, -164]}, "third": {"300 K": [-413, -228, -127, -73], "600 K": [-617, -422, -254, -121], "900 K": [-717, -520, -330, -159]}}, "conductivity_over_relaxation_time_1e18_per_ohm_m_s": {"300 K": [0.05, 0.47, 3.1, 17], "600 K": [0.026, 0.25, 2.2, 16], "900 K": [0.018, 0.18, 1.7, 14]}, "conductivity_over_relaxation_time_by_axis_1e18_per_ohm_m_s": {"best conducting": {"300 K": [0.068, 0.63, 3.8, 32], "600 K": [0.033, 0.33, 3.2, 27], "900 K": [0.027, 0.27, 2.6, 22]}, "second": {"300 K": [0.042, 0.41, 3.2, 12], "600 K": [0.025, 0.24, 1.9, 11], "900 K": [0.014, 0.14, 1.3, 10]}, "third": {"300 K": [0.04, 0.37, 2.3, 9.2], "600 K": [0.019, 0.18, 1.6, 9.3], "900 K": [0.013, 0.13, 1.2, 8.9]}}, "fermi_level_above_the_conduction_band_bottom_eV": {"300 K": [-0.06, 0.01, 0.09, 0.21], "600 K": [-0.22, -0.1, 0.03, 0.19], "900 K": [-0.42, -0.24, -0.06, 0.15]}, "conductivity_mass_in_electron_masses": {"300 K": [0.57, 0.6, 0.91, 1.6], "600 K": [1.1, 1.1, 1.3, 1.8], "900 K": [1.6, 1.6, 1.6, 2.0]}, "seebeck_mass_in_electron_masses": {"300 K": [0.56, 0.61, 1.2, 2.7], "600 K": [1.4, 1.4, 1.7, 2.3], "900 K": [1.8, 1.8, 1.9, 2.1]}, "highest_power_factor_over_relaxation_time_1e10_W_per_m_K2_s": {"300 K": 12, "600 K": 25, "900 K": 32}, "doping_at_that_power_factor_per_cm3": {"300 K": 7e+20, "600 K": 7e+20, "900 K": 8e+20}, "seebeck_coefficient_at_that_power_factor_microvolt_per_K": {"300 K": -95, "600 K": -145, "900 K": -169}, "with_a_coefficient_of_at_least_100_microvolt_per_K": {"highest_power_factor_over_relaxation_time_1e10_W_per_m_K2_s": {"300 K": 12}, "doping_at_that_power_factor_per_cm3": {"300 K": 6e+20}, "seebeck_coefficient_at_that_power_factor_microvolt_per_K": {"300 K": -101}}, "gap_of_these_bands_eV": 3.06}, "structure": {"cell": {"a": 4.212, "b": 11.591, "c": 5.823, "beta": 91.01}, "sites": [["Pb", "1a", 0, 0, 0], ["Pb", "1b", -0.0028, 0.5, -0.0048], ["Pb", "2c", 0.9923, 0.2619, 0.4875], ["Zr", "1a", 0.5539, 0, 0.4537], ["Zr", "2c", 0.552, 0.2543, 0.9497], ["Ti", "1b", 0.532, 0.5, 0.451], ["O", "1a", 0.0767, 0, 0.4091], ["O", "1b", 0.1089, 0.5, 0.4264], ["O", "2c", 0.0753, 0.2604, 0.916], ["O", "2c", 0.6038, 0.1205, 0.1707], ["O", "2c", 0.6057, 0.3793, 0.6688], ["O", "2c", 0.6053, 0.1352, 0.6739], ["O", "2c", 0.6121, 0.3836, 0.1927]], "relaxed_in": "r²SCAN", "starting_structure": "a calculated one from the Materials Project"}, "ground_state": {"method": "r²SCAN", "program": "dft", "energy_above_hull_meV_per_atom": 31, "magnetic_order": "none"}, "notes_on_the_results": {"notes": ["The bands have a gap of 3.06 eV, against a gap of 3.27 eV without spin–orbit coupling.", "Within 0.3 eV of their bottom, the conduction bands have minima at the zone-boundary point k = (0.5, 0, 0) (one valley), at the zone-boundary point k = (0, 0, 0.5) (one valley, 0.09 eV higher), at the zone-boundary point k = (0.5, 0, 0) (one valley, 0.16 eV higher) and at the zone-boundary point k = (0, 0, 0.5) (one valley, 0.25 eV higher). Here k is in the reciprocal axes of the conventional cell. Valleys with a barrier of under 15 meV between them count as one. Where two bands cross, the interpolation can make the crossing look like a valley.", "The sums count the calculated bands' states within 1.2 eV of the band edges, with BoltzTraP2's limit on the Fermi function's argument (fd._FD_XMAX) set to 60. For the second set, our script finds the mean squared velocity at each energy in bins of 0.005 meV, on up to eight randomly shifted k-meshes.", "BoltzTraP2 interpolated the bands from 1,683 k-points that symmetry leaves distinct, and misses further points near the edges by about 2 meV. The crystal's lattice planes lie up to 11.6 Å apart, so each k-point near a band edge was put on a line of 16 across the zone, at right angles to those planes. As a check, the sums were repeated with lines of half as many, and with a Fourier series that is smoother from one line to the next, each time with other random shifts. That changes the given tables of Seebeck coefficients and conductivities by 2% or less, with a coefficient's size taken as at least 86 μV/K and at most 500.", "The highest power factor is sought among the dopings of 10¹⁷ to 10²¹ per cm³ that give the coefficient the carriers' own sign, and leave the Fermi level within 0.5 eV of the gap. At 300 K its coefficient is under 100 μV/K in size, so the carriers' own conduction of heat would leave a poor thermoelectric."]}, "run_times": {"this_property": ["r²SCAN+SOC single point with band energies, 10 runs (20 atoms, 40 k-points): from 69 s (bands at 54 k-points) to 6.0 min (bands at 214 k-points) on 16 vCPUs, summing to 38 min.", "BoltzTraP2, band interpolation and Boltzmann transport, 3 runs (20 atoms, 36 bands): from 50 s (891 irreducible k-points) to 83 s (1,683 irreducible k-points) on 4 vCPUs (AMD EPYC), summing to 3.4 min.", "BoltzTraP2, band interpolation and search for valleys (20 atoms, 36 bands, 403 irreducible k-points): 4 s on 4 vCPUs (AMD EPYC).", "Together these used 10 vCPU-hours."]}}